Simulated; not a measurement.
{"formula": "MoCr2PtN", "space_group": "P4/mmm", "property": "relaxed structure and formation energy", "method": {"name": "r²SCAN", "program": "dft", "known_error": "On magnetic metals in our tests, it missed measured formation enthalpies by 0.08 eV per atom and volumes by 2% on average. Its competing phases and elements may have used any of our builds. Put on one zero, their energies agreed within 0.13 meV per atom in nine of ten, but about one magnetic run in fifty ended in another state."}, "notes": ["A learned potential took the relaxation's first steps, and DFT finished it. No distortion of lower symmetry was looked for, except any that an order of spins or orbitals brings, so the crystal may be unstable against one.", "The values with spin–orbit coupling rest on a further run, with no atom moved and the spins started along c. All the others leave it out.", "The hull is built from a list of measured and predicted phases of these elements, in the same method. Most of those were relaxed by a learned potential and then loosely by DFT, which in a few left the potential's cell as it was.", "In our tests the cohesive energies of 22 transition metals missed by 0.4 eV per atom on average, and a compound carries its elements' errors in proportion.", "The states at the Fermi level are averaged over about 0.1 eV.", "Our list of phases has no other structure of this formula, so none was compared.", "r²SCAN can give a metal moments that are too large, or that the real one lacks, and can choose the wrong order."], "structure": {"cell": {"a": 3.943, "c": 4.062}, "sites": [["Mo", "1a", 0, 0, 0], ["Cr", "2e", 0, 0.5, 0.5], ["Pt", "1c", 0.5, 0.5, 0], ["N", "1b", 0, 0, 0.5]], "relaxed_in": "r²SCAN", "before_relaxation": {"source": "a calculated one from the Alexandria database", "space_group": "P4/mmm", "cell": {"a": 3.903, "c": 4.052}, "sites": [["Mo", "1a", 0, 0, 0], ["Cr", "2e", 0, 0.5, 0.5], ["Pt", "1c", 0.5, 0.5, 0], ["N", "1b", 0, 0, 0.5]]}}, "values": {"formation_energy_eV_per_atom": -0.419, "energy_above_hull_meV_per_atom": 117, "cohesive_energy_eV_per_atom": 5.03, "band_gap_eV": 0.0, "states_at_fermi_level_per_eV_per_atom": 0.6, "unenhanced_sommerfeld_coefficient_mJ_per_K2_per_mol_of_atoms": 1.41, "density_g_per_cm3": 10.75, "volume_Å3_per_atom": 12.63, "magnetic_order": "antiferromagnetic", "kind_of_order_is_decided_in_this_method": true, "net_moment_μB_per_formula_unit": 0.0, "formation_energy_with_spin_orbit_eV_per_atom": -0.417, "band_gap_with_spin_orbit_eV": 0.0, "states_at_fermi_level_with_spin_orbit_per_eV_per_atom": 0.6, "dimensions_of_bonding": 3, "is_polar": false, "nearest_neighbours_Å": {"Cr–N": 1.97, "Mo–N": 2.03, "Mo–Pt": 2.79}, "neighbours": {"Mo": "2 N at 2.03 Å (180° apart), 4 Pt at 2.79 Å and 8 Cr at 2.83 Å", "Cr": "2 N at 1.97 Å (180° apart), 4 Cr at 2.79 Å, 4 Mo at 2.83 Å and 4 Pt at 2.83 Å", "Pt": "4 Mo at 2.79 Å and 8 Cr at 2.83 Å [cuboctahedron]", "N": "4 Cr at 1.97 Å and 2 Mo at 2.03 Å [NCr₄Mo₂ octahedron]"}, "shortest_distances_of_other_pairs_Å": {"Mo–Mo": 3.94, "Pt–Pt": 3.94}, "lowest_mixture_of_other_formulas": [{"formula": "CrN", "space_group": "Fm-3m", "share_of_atoms": 0.4, "formation_energy_eV_per_atom": -0.862, "structure_is_from": "the Materials Project"}, {"formula": "CrPt", "space_group": "P4/mmm", "share_of_atoms": 0.4, "formation_energy_eV_per_atom": -0.477, "structure_is_from": "the Materials Project"}, {"formula": "Mo", "share_of_atoms": 0.2}], "energy_above_that_mixture_meV_per_atom": 117}, "notes_on_the_results": {"notes": ["The formation energy is relative to bcc Mo, antiferromagnetic bcc Cr, fcc Pt and N₂ molecules."]}, "run_times": {"relaxation_and_ground_state": ["The learned potential PET-OMat, first guess at the structure, which DFT may not use (5 atoms): 14 s on 4 vCPUs (Intel Xeon).", "r²SCAN single point, 2 runs (5 atoms, spin-polarised): 10 s (150 k-points) and 10 s (432 k-points, light settings) on 4 vCPUs.", "r²SCAN relaxation (5 atoms, 588 k-points, spin-polarised, 8 steps): 24 s on 4 vCPUs (Intel Xeon).", "r²SCAN relaxation, 3 runs (spin-polarised): from 8 s (5 atoms, 588 k-points, 6 steps) to 62 s (20 atoms, 243 k-points, 10 steps) on 16 vCPUs (AMD EPYC), summing to 83 s.", "r²SCAN single point, 12 runs: from 5 s (5 atoms, 432 k-points, light settings) to 35 s (20 atoms, 108 k-points, spin-polarised, light settings) on 4 vCPUs, summing to 3.6 min.", "r²SCAN single point (20 atoms, 144 k-points, spin-polarised, light settings): 14 s on 16 vCPUs (AMD EPYC).", "r²SCAN single point with band energies (5 atoms, 1,296 k-points, bands at 516 k-points, spin-polarised): 14 s on 16 vCPUs (AMD EPYC).", "r²SCAN single point with density of states (5 atoms, 384 k-points, 3,072-point k-mesh for the density of states, spin-polarised): 10 s on 16 vCPUs (AMD EPYC).", "r²SCAN+SOC single point with density of states (5 atoms, 384 k-points, 3,072-point k-mesh for the density of states): 12 s on 16 vCPUs (AMD EPYC).", "Together these used 54 vCPU-minutes."]}}